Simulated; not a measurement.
{"formula": "Ba8Mg2Au", "space_group": "C2/m", "property": "plasma frequency and Fermi velocity", "method": {"name": "r²SCAN", "program": "The DFT code and BoltzTraP2 26.3.1", "known_error": "In our tests on 28 metals, its plasma frequencies missed the measured ones by 13% in the median and were mostly too high, most of all in the magnets Fe and FeSn, at 1.7 and 2.6 times the measured."}, "notes": ["BoltzTraP2 interpolated the bands from 908 irreducible k-points. The sums over the Fermi surface are at 300 K, without spin–orbit coupling. The plasma frequency is Drude's, unscreened. All electrons are taken to have one mean free path λ, which isn't calculated. Correlations that make electrons heavier are left out.", "These are the figures of the magnetic order that is given, and can change much with that order.", "The remaining notes are on the crystal's structure and ground state.", "r²SCAN can give a metal moments that are too large, or that the real one lacks, and can choose the wrong order."], "values": {"plasma_frequency_eV": 1.41, "rms_fermi_velocity_1e5_m_per_s": 2.15, "resistivity_times_mean_free_path_1e-16_ohm_m2": 57.4, "lowest_plasma_frequency_eV": 1.25, "highest_plasma_frequency_eV": 1.48, "resistivity_times_mean_free_path_along_best_axis_1e-16_ohm_m2": 51.0, "resistivity_times_mean_free_path_along_worst_axis_1e-16_ohm_m2": 71.4, "spin_polarisation_of_current_percent": 30}, "structure": {"cell": {"a": 21.944, "b": 6.192, "c": 8.197, "beta": 107.08}, "sites": [["Ba", "4i", 0.0911, 0, 0.4115], ["Ba", "4i", 0.1454, 0, 0.9501], ["Ba", "4i", 0.2889, 0, 0.709], ["Ba", "4i", 0.4782, 0, 0.2052], ["Mg", "4i", 0.3166, 0, 0.2781], ["Au", "2a", 0, 0, 0]], "relaxed_in": "r²SCAN", "starting_structure": "a calculated one from the Alexandria database"}, "ground_state": {"method": "r²SCAN", "program": "dft", "energy_above_hull_meV_per_atom": 37, "magnetic_order": "ferromagnetic", "kind_of_order_is_decided_in_this_method": false}, "notes_on_the_results": {"notes": ["The plasma frequency is 1.48 eV along b, 1.47 at 5° from a and 1.25 at 5° from the normal to the ab plane, with a root mean square of 1.41.", "The resistivity times λ is 51.0 × 10⁻¹⁶ Ω m² along b, 53.7 along a and 71.4 normal to the ab plane, with a harmonic mean of 57.4.", "The mean plasma frequency is 1.13 eV for the majority spin and 0.83 eV for the minority spin, which add in squares. In these sums the two spins have 0.49 and 0.30 states per eV and atom, with root-mean-square velocities of 2.20 and 2.06 × 10⁵ m/s. With one relaxation time, the current's spin polarisation is 30%, in favour of the majority spin."]}, "run_times": {"this_property": ["r²SCAN single point with band energies, 8 runs (11 atoms, 200 k-points, spin-polarised): from 64 s (bands at 46 k-points) to 1.9 min (bands at 454 k-points) on 16 vCPUs (AMD EPYC), summing to 12 min.", "BoltzTraP2, band interpolation and Boltzmann transport, 4 runs (11 atoms, 17 bands): from 4 s (46 irreducible k-points) to 9 s (908 irreducible k-points) on 4 vCPUs (AMD EPYC), summing to 21 s.", "Together these used 3.3 vCPU-hours."]}}